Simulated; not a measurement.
{"formula": "CaZn4Ge3", "space_group": "P4/mmm", "property": "electric field gradients and quadrupole couplings", "method": {"name": "r²SCAN", "program": "dft", "known_error": "In our tests on 74 crystals, 83 quadrupole couplings of various elements lay typically 10% from the measured ones, and within 25% four times in five, though small ones can be far off."}, "notes": ["The gradients are for atoms at rest. Vzz is the tensor's principal value of largest size. A coupling is the size of eQVzz/h, for the isotope's tabulated quadrupole moment Q (Stone, IAEA, INDC(NDS)-0833, 2021). A site's number counts its element's sites in the structure's order."], "caution": "Some of these results are doubtful; see the notes after them.", "structure": {"cell": {"a": 4.308, "c": 8.021}, "sites": [["Ca", "1a", 0, 0, 0], ["Zn", "4i", 0, 0.5, 0.32], ["Ge", "1b", 0, 0, 0.5], ["Ge", "2h", 0.5, 0.5, 0.1539]], "relaxed_in": "r²SCAN", "starting_structure": "a calculated one from the Alexandria database"}, "values": {"sites": {"Ca": {"Vzz_1e21_V_per_m2": 0.69, "asymmetry": 0.0, "isotope": "43Ca", "quadrupole_coupling_size_MHz": 0.676, "highest_NQR_line_MHz": 0.145}, "Zn": {"Vzz_1e21_V_per_m2": -1.14, "asymmetry": 0.99, "isotope": "67Zn", "quadrupole_coupling_size_MHz": 3.36, "highest_NQR_line_MHz": 0.891}, "Ge1": {"Vzz_1e21_V_per_m2": -3.08, "asymmetry": 0.0, "isotope": "73Ge", "quadrupole_coupling_size_MHz": 14.6, "highest_NQR_line_MHz": 2.43}, "Ge2": {"Vzz_1e21_V_per_m2": 6.47, "asymmetry": 0.0, "isotope": "73Ge", "quadrupole_coupling_size_MHz": 30.7, "highest_NQR_line_MHz": 5.11}}}, "ground_state": {"method": "r²SCAN", "program": "dft", "energy_above_hull_meV_per_atom": 62, "magnetic_order": "none"}, "notes_on_the_results": {"notes": ["At Ca, Ge1 and Ge2, a coarser mesh of k-points may change the gradient by up to a quarter, or by 0.04 × 10²¹ V/m² where it is small.", "Where the asymmetry is near 1, Vzz's sign and axis say little."]}, "run_times": {"this_property": ["r²SCAN single point with electric field gradients (8 atoms, 2,700 k-points): 11 s on 16 vCPUs (AMD EPYC).", "r²SCAN single point with electric field gradients (8 atoms, 1,210 k-points): 22 s on 4 vCPUs (AMD EPYC).", "Together these used 4.4 vCPU-minutes."]}}